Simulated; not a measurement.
{"formula": "K2Ag2PuSe4", "space_group": "C2/m", "property": "Bader charges", "method": {"name": "r²SCAN+rVV10, with Bader's analysis of the density", "program": "our DFT code", "known_error": "In our tests on over 100 crystals, our DFT code's and VASP's mean charges of an element differed by 0.01 e in the median, and by about 0.3 e at most, in perchlorates, where our DFT code's match a calculation with all the electrons."}, "notes": ["Sites are numbered by element in the order of the structure's list, and are given only where an element's atoms differ by 0.05 e or more.", "A Bader charge is not an oxidation state: in a salt it's usually smaller, and in an alloy it also counts how the atoms share the space.", "Our own script averages the atoms' charges, and gives any maximum of the density on a bond between two like atoms of a non-metal or metalloid to those atoms.", "The values leave out spin–orbit coupling.", "The remaining notes are on the crystal's structure and ground state.", "A partly filled 5f shell has several states in r²SCAN, and a calculation can end in one that is up to 0.1 eV per atom above the lowest, with another gap and another ranking of the magnetic orders.", "r²SCAN puts the filled 5f levels of plutonium too high and the empty ones too low, so the real gap may be much wider than r²SCAN's.", "r²SCAN+rVV10 can choose the wrong magnetic order, or give one to a crystal that really has none."], "caution": "The crystal's structure or ground state is in some doubt; see the notes after the results.", "structure": {"cell": {"a": 15.29, "b": 4.216, "c": 7.842, "beta": 110.57}, "sites": [["K", "4i", 0.1342, 0, 0.5719], ["Ag", "4i", 0.3179, 0, 0.0168], ["Pu", "2a", 0, 0, 0], ["Se", "4i", 0.1952, 0, 0.2038], ["Se", "4i", 0.4908, 0, 0.2428]], "relaxed_in": "r²SCAN+rVV10", "starting_structure": "a calculated one from the Alexandria database"}, "values": {"mean_charges_e": {"K": 0.81, "Ag": 0.21, "Pu": 1.8, "Se": -0.96}, "charges_of_unlike_sites_e": {"Se1": -0.88, "Se2": -1.04}, "mean_basin_volumes_Å3": {"K": 21.3, "Ag": 20.0, "Pu": 20.0, "Se": 33.5}}, "ground_state": {"method": "r²SCAN+rVV10", "program": "our DFT code", "energy_above_hull_meV_per_atom": 0, "magnetic_order": "antiferromagnetic"}, "notes_on_the_results": {"notes": ["The remaining notes are on the crystal's structure and ground state.", "The ground state's moments on plutonium are the spins alone, without the orbital moments that spin–orbit coupling brings. The real moments on plutonium, and their order, may be quite different, or they may vanish.", "The ground state's band edges weren't searched for again with spin–orbit coupling, so its gap with that may be too wide."]}, "run_times": {"this_property": ["Our DFT code, r²SCAN+rVV10 single point with Bader charges (18 atoms, 108 k-points, spin-polarised): 1.7 min on 16 vCPUs (AMD EPYC)."]}}